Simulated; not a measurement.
{"formula": "Ho5Re2O12", "space_group": "C2/m", "property": "a calculation that gave no result", "of": {"calculation": "the electrons' response", "settings": {"functional": "hse06"}}, "method": {"name": "the electrons' response in HSE06, for the crystal as relaxed in r²SCAN", "program": "our DFT code"}, "notes": ["The remaining notes are on the crystal's structure and ground state.", "Ho is calculated as trivalent, with its 4f electrons held in the core, so their moment and levels are left out. Its PAW file is pslibrary's, regenerated with an added f projector that was set by agreement with VASP.", "The ground state's band edges weren't searched for again with spin–orbit coupling, so its gap with that may be too wide. The ground state's two gaps alone don't show whether spin–orbit coupling has inverted the bands.", "The ground state's values with spin–orbit coupling are our DFT code's without it, plus the changes that VASP finds in r²SCAN, since our DFT code can't add it with our PAW files that hold 4f electrons in the core.", "r²SCAN can choose the wrong magnetic order, or give one to a crystal that really has none."], "caution": "The crystal's structure or ground state is in some doubt; see the notes after the results.", "structure": {"cell": {"a": 12.307, "b": 5.594, "c": 7.457, "beta": 107.94}, "sites": [["Ho", "2a", 0, 0, 0], ["Ho", "4i", 0.3034, 0, 0.1413], ["Ho", "4i", 0.3143, 0, 0.6752], ["Re", "4h", 0, 0.2132, 0.5], ["O", "4i", -0.0013, 0, 0.7066], ["O", "4i", 0.4989, 0, 0.3224], ["O", "8j", 0.154, 0.2521, 0.0736], ["O", "8j", 0.1651, 0.2532, 0.5844]], "relaxed_in": "r²SCAN", "starting_structure": "a measured one from the Crystallography Open Database"}, "ground_state": {"method": "r²SCAN", "program": "our DFT code", "energy_above_hull_meV_per_atom": 0, "magnetic_order_without_4f_moments": "ferromagnetic", "kind_of_order_is_decided_in_this_method": false}, "notes_on_the_results": {"notes": ["The electrons, or their response, did not reach self-consistency.", "The remaining notes are on the crystal's structure and ground state.", "The magnetic order is undecided, since the lowest states are too close to rank with confidence.", "In r²SCAN, a gap as narrow as this crystal's is often half the real one, or less."]}, "run_times": {"this_calculation": ["Our DFT code, HSE06 single point (19 atoms, 36 k-points, spin-polarised): 2.1 min on 16 vCPUs (AMD EPYC).", "Our DFT code, HSE06 DFPT permittivity and Born charges with their ground state, stopped by an error, 2 runs (19 atoms, 36 k-points, spin-polarised): 9.1 to 11 min each on 32 vCPUs (Intel Xeon).", "Together these used 11 vCPU-hours."]}}